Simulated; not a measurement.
{"formula": "La2Pt4GaSb3", "space_group": "P-4m2", "property": "electric field gradients and quadrupole couplings", "method": {"name": "r²SCAN", "program": "dft", "known_error": "These runs use's own PAW data, which differ from the ground state's."}, "notes": ["The gradients are for atoms at rest. Vzz is the tensor's principal value of largest size. A coupling is the size of eQVzz/h, for the isotope's tabulated quadrupole moment Q (Stone, IAEA, INDC(NDS)-0833, 2021). A site's number counts its element's sites in the structure's order.", "Spin–orbit coupling is left out, which can move the gradients at and beside Pt and Sb. In our tests it moved some heavy elements' by next to nothing, and Bi's in Bi₂Se₃ by over half."], "caution": "Some of these results are doubtful; see the notes after them.", "values": {"sites": {"La": {"Vzz_1e21_V_per_m2": -2.67, "asymmetry": 0.14, "isotope": "139La", "quadrupole_coupling_size_MHz": 13.3, "highest_NQR_line_MHz": 2.84}, "Pt1": {"Vzz_1e21_V_per_m2": -8.33, "asymmetry": 0.0, "Vzz_axis": "along c"}, "Pt2": {"Vzz_1e21_V_per_m2": -9.06, "asymmetry": 0.0, "Vzz_axis": "along c"}, "Pt3": {"Vzz_1e21_V_per_m2": -3.49, "asymmetry": 0.32, "Vzz_axis": "along c (towards a neighbouring Sb)"}, "Ga": {"Vzz_1e21_V_per_m2": -4.8, "asymmetry": 0.0, "isotope": "69Ga", "quadrupole_coupling_size_MHz": 19.9, "highest_NQR_line_MHz": 9.93}, "Sb1": {"Vzz_1e21_V_per_m2": -10.1, "asymmetry": 0.0, "isotope": "121Sb", "quadrupole_coupling_size_MHz": 133, "highest_NQR_line_MHz": 39.8}, "Sb2": {"Vzz_1e21_V_per_m2": -3.26, "asymmetry": 0.85, "isotope": "121Sb", "quadrupole_coupling_size_MHz": 42.8, "highest_NQR_line_MHz": 11.6}}}, "structure": {"cell": {"a": 4.568, "c": 10.523}, "sites": [["La", "2g", 0, 0.5, 0.2472], ["Pt", "1a", 0, 0, 0], ["Pt", "1b", 0.5, 0.5, 0], ["Pt", "2g", 0, 0.5, 0.619], ["Ga", "1c", 0.5, 0.5, 0.5], ["Sb", "1d", 0, 0, 0.5], ["Sb", "2g", 0, 0.5, 0.8671]], "relaxed_in": "r²SCAN", "starting_structure": "a calculated one from the Alexandria database"}, "ground_state": {"method": "r²SCAN", "program": "dft", "energy_above_hull_meV_per_atom": 21, "magnetic_order": "none"}, "notes_on_the_results": {"notes": ["At Pt3, a coarser mesh of k-points changes the gradient by 6%.", "By Löwdin's projections in the DFT code, Pt1's d orbitals hold 9.14 electrons, and dxy + dx²−y² − (dxz + dyz)/2 − dz² is +0.07, with z along the axis of Vzz; Pt2's d orbitals hold 9.14 electrons, and dxy + dx²−y² − (dxz + dyz)/2 − dz² is +0.05, with z along the axis of Vzz; Pt3's d orbitals hold 9.04 electrons, and dxy + dx²−y² − (dxz + dyz)/2 − dz² is −0.05, with z along the axis of Vzz. These counts move charge from anions to cations, so they compare only between sites with like neighbours, and to about 0.03 electron. A positive imbalance makes Vzz more positive, but uneven p orbitals, which aren't counted, often outweigh it.", "The gradient at Pt1, Pt2 and Pt3 is what is left of large parts that cancel.", "At La, Ga, Sb1 and Sb2, a coarser mesh of k-points may change the gradient by up to a quarter, or by 0.04 × 10²¹ V/m² where it is small.", "We haven't compared a gradient at Pt1, Pt2 and Pt3 with measurement, so the known error doesn't cover it.", "Where the asymmetry is near 1, Vzz's sign and axis say little."]}, "run_times": {"this_property": ["r²SCAN single point with electric field gradients (10 atoms, 1,800 k-points): 69 s on 4 vCPUs (Intel Xeon).", "r²SCAN single point with electric field gradients on a coarser k-mesh as a check (10 atoms, 800 k-points): 97 s on 4 vCPUs (Intel Xeon).", "r²SCAN single point (10 atoms, 384 k-points): 40 s on 4 vCPUs (Intel Xeon).", "Together these used 14 vCPU-minutes."]}}